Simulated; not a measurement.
{"formula": "ZrNb2Al", "space_group": "Cmcm", "property": "electric field gradients and quadrupole couplings", "method": {"name": "r²SCAN", "program": "dft", "known_error": "In our tests on 74 crystals, 83 quadrupole couplings of various elements lay typically 10% from the measured ones, and within 25% four times in five, though small ones can be far off."}, "notes": ["The gradients are for atoms at rest. Vzz is the tensor's principal value of largest size. A coupling is the size of eQVzz/h, for the isotope's tabulated quadrupole moment Q (Stone, IAEA, INDC(NDS)-0833, 2021). A site's number counts its element's sites in the structure's order."], "caution": "Some of these results are doubtful; see the notes after them.", "structure": {"cell": {"a": 4.286, "b": 20.581, "c": 3.453}, "sites": [["Zr", "4c", 0, 0.1973, 0.25], ["Nb", "4c", 0, 0.5569, 0.25], ["Nb", "4c", 0, 0.9375, 0.25], ["Al", "4c", 0, 0.339, 0.25]], "relaxed_in": "r²SCAN", "starting_structure": "a calculated one from the Alexandria database"}, "values": {"sites": {"Zr": {"Vzz_1e21_V_per_m2": 6.77, "asymmetry": 0.41, "isotope": "91Zr", "quadrupole_coupling_size_MHz": 28.8, "highest_NQR_line_MHz": 8.38}, "Nb1": {"Vzz_1e21_V_per_m2": 8.04, "asymmetry": 0.7, "isotope": "93Nb", "quadrupole_coupling_size_MHz": 62.2, "highest_NQR_line_MHz": 9.95}, "Nb2": {"Vzz_1e21_V_per_m2": -5.37, "asymmetry": 0.24, "isotope": "93Nb", "quadrupole_coupling_size_MHz": 41.6, "highest_NQR_line_MHz": 6.9}, "Al": {"Vzz_1e21_V_per_m2": 1.61, "asymmetry": 0.39, "Vzz_axis": "along c", "isotope": "27Al", "quadrupole_coupling_size_MHz": 5.72, "highest_NQR_line_MHz": 1.67}}}, "ground_state": {"method": "r²SCAN", "program": "dft", "energy_above_hull_meV_per_atom": 65, "magnetic_order": "none"}, "notes_on_the_results": {"notes": ["By Löwdin's projections, Al's p orbital along the axis of Vzz holds 0.76 electrons, and the two across it 0.87 each on average. These counts move charge from anions to cations, so they compare only between sites with like neighbours, and to about 0.03 electron. In our tests an imbalance of under 0.2 electron followed the gradient poorly.", "At Zr, Nb1 and Nb2, a coarser mesh of k-points may change the gradient by up to a quarter, or by 0.04 × 10²¹ V/m² where it is small."]}, "run_times": {"this_property": ["r²SCAN single point with electric field gradients, 2 runs (8 atoms): 11 s (1,350 k-points) and 20 s (2,592 k-points) on 16 vCPUs (AMD EPYC).", "r²SCAN single point (8 atoms, 576 k-points): 23 s on 4 vCPUs (AMD EPYC).", "Together these used 9.8 vCPU-minutes."]}}